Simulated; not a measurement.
{"formula": "BiScO4", "space_group": "Cmmm", "property": "point defect", "of": {"defect": "O vacancy", "site": ["O", "4g", 0.3059, 0, 0]}, "method": {"name": "r²SCAN supercell at one k-point, searched from several starting structures in PBEsol, corrected for its size, and set against HSE06's band edges", "program": "VASP 6.6.1, with our DFT code for the band edges and the permittivity, and pydefect 0.10.1 for the correction", "known_error": "Seven anion vacancies' levels were 0.6 eV from measured ones on average; formation energies were 0.5 eV off for Schottky and Frenkel pairs, nearly all in halides, and a like calculation of neutral oxygen vacancies was 0.8 eV off."}, "caution": "Some of these results are doubtful; see the notes after them.", "values": {"host_band_gap_eV": 1.75, "stable_charges": [2, 1, 0], "further_charges_may_be_stable": true, "transition_levels": [{"charges": "+2/+1", "above_valence_band_eV": 1.21, "below_conduction_band_eV": 0.54}, {"charges": "+1/0", "above_valence_band_eV": 1.31, "below_conduction_band_eV": 0.43}], "formation_energy_with_fermi_level_at_valence_band_top_eV": {"+2": -0.7, "+1": 0.5, "0": 1.82}, "formation_energy_with_fermi_level_in_mid_gap_eV": 1.04, "growth_for_these_energies": {"chemical_potentials_from_elements_at_0_K_eV": {"O": 0.0}, "in_equilibrium_with": ["the phases into which the crystal would decompose, in its place"]}, "unpaired_electrons": {"+2": 0, "+1": 1, "0": 0}, "capture_of_a_carrier": {"charge_before": 1, "captures": "hole", "zero_phonon_line_eV": 1.21, "relaxation_energy_eV": 0.86, "mean_phonon_energy_meV": 45, "huang_rhys_factor": 19.3, "classical_barrier_to_nonradiative_capture_eV": 0.03, "emission_peak_if_radiative_eV": null, "emission_width_at_300_K_eV": null}}, "structure": {"cell": {"a": 6.735, "b": 6.992, "c": 3.282}, "sites": [["Bi", "2a", 0, 0, 0], ["Sc", "2c", 0.5, 0, 0.5], ["O", "4g", 0.3059, 0, 0], ["O", "4j", 0, 0.1952, 0.5]], "relaxed_in": "r²SCAN", "starting_structure": "a calculated one from the Alexandria database"}, "ground_state": {"method": "r²SCAN", "program": "our DFT code", "energy_above_hull_meV_per_atom": 22, "magnetic_order": "none"}, "notes_on_the_results": {"notes": ["Charges from +2 to 0 were calculated, in a supercell of 72 atoms whose images lie 9.7 Å apart. There, at one mean-value k-point, away from Γ, VASP relaxed seven defect structures with PBEsol, and then, with r²SCAN, the best at each charge that the defect held. A relaxation stops, often at its first step in the second functional, once it is predicted to gain under 4 meV more in the first or 8 meV in the second, and that gain is counted. One that runs out of steps may have up to 50 meV left. The size correction (after Kumagai and Oba) uses a static permittivity of 16.5 to 17.6 by axis. Of two sites it is on the one that is lowest at a charge of +2, by 0.25 eV in PBEsol. Its other charges were started only there, and on another site its levels may differ.", "Aligned by the mean electrostatic potential, HSE06's valence-band top lies 0.81 eV below r²SCAN's, and its conduction-band bottom 0.26 eV above r²SCAN's, whose gap is 0.67 eV with the supercell's settings. These values leave out spin–orbit coupling, which widens the ground state's gap by 0.04 eV. Unless it is said below, a deep level stays put while those edges move, so its depth changes by that edge's shift.", "At a charge of +2, its nearest Bi (at first 2.06 Å away) moves about 0.2 Å outwards, and its 2 nearest Sc (at first 2.10 Å away) move about 0.25 Å outwards. At a charge of +1, with one unpaired electron and 85% of the atoms' spin on one Bi and four O, its nearest Bi (at first 2.06 Å away) moves about 0.05 Å outwards, and its 2 nearest Sc (at first 2.10 Å away) move about 0.25 Å outwards. At a charge of 0, its nearest Bi (at first 2.06 Å away) moves about 0.2 Å inwards, and its 2 nearest Sc (at first 2.10 Å away) move about 0.25 Å outwards.", "By these energies the crystal can't form from O₂ at 1000 K and 1 bar (−1.10 eV for O), so, of the growths that its competing phases allow, the one that needs the least of that gas is taken, whether or not it is the best. These energies put the crystal 20 meV per atom above its competing phases of other formulas, which is within the functional's error, so it is taken as level with them, which narrows the chemical potentials' range or fixes them.", "At a charge of +1 the defect can capture a hole from the valence-band top, which frees 1.21 eV. The atoms then move, by 3.2 amu^½ Å in mass-weighted distance, and give 0.86 eV to phonons, so the emission peaks at 0.35 eV. Of that relaxation, 0.20 eV is the correction for the cell's size, mostly for the ions' polarisation beyond it. The motion and its forces are only those within the cell. By the forces that set off that motion, the phonons' mean energy is 45 meV, and so the Huang–Rhys factor is 19. That makes the band 0.46 eV wide at half its height in the cold, and 0.55 eV at 300 K. The two states' parabolas cross 0.03 eV up, which is the classical barrier to capture without light. Any error in HSE06's gap passes into these energies. Stiff modes rule the phonons' mean energy, so the Huang–Rhys factor is a lower bound. By these energies so much of what the capture frees goes to phonons that it would hardly give light, so its peak and width are only for information. In our tests in GaN, this method's emission peaks were 0.15 to 0.9 eV too low.", "No run was made at a negative charge, since the search stops where PBEsol shows no level of the defect's own for more electrons, so such a state isn't ruled out. Not every starting structure settled in the search for a distortion that traps an electron at a charge of +2, so a lower state at a charge of +1 may have been missed.", "With the Fermi level less than 0.35 eV above the valence-band top its energy is below zero, so it would form until it had pushed the Fermi level back.", "The charge +1 is stable by only 0.05 eV, which is within this method's error, so it may not be stable at all.", "The remaining notes are on the crystal's structure and ground state.", "At its size, the gap in r²SCAN is typically 20 to 40% too narrow, by our tests, and can be under half the real one."]}, "run_times": {"this_property": ["Our DFT code, r²SCAN single point (6 atoms, 128 k-points): 5 s on 4 vCPUs (AMD EPYC).", "Our DFT code, HSE06 single point with band energies (6 atoms, 216 k-points, bands at 1 k-point): 31 s on 16 vCPUs (AMD EPYC).", "Our DFT code, r²SCAN single point with band energies (6 atoms, 216 k-points, bands at 4 k-points): 6 s on 4 vCPUs (AMD EPYC).", "Our DFT code, r²SCAN DFPT Γ-point phonons, permittivity and Born charges with their ground state (6 atoms, 512 k-points, further k-points of its own for the field's response): 42 s on 16 vCPUs (AMD EPYC).", "pydefect, finite-size charge corrections, 9 runs: 2 to 3 s each on 4 vCPUs, summing to 20 s.", "Its runs, timed or not, include those on the perfect crystal, and any on an element, but not those behind its hull of competing phases."]}}